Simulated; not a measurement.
{"material": "amorphous SiO₂/largely crystalline HfO₂ with an oxide layer of 50% Dy and 50% Ge", "family": "dipole layers between amorphous silica and largely crystalline hafnia", "design": {"dopant": "Ge", "codopant": "Dy", "share": 50}, "added_cations_1e14_per_cm2": {"Dy": 3.63, "Ge": 3.63}, "method": "Learned potentials made this structure. NEP89 quenched the two films, and PET-MAD relaxed them, and then, with every mass set to 25 u, melted the middle of the stack at 5000 K, held it at 3200 K for 4.5 ps, cooled it to 1400 K in 9 ps and then to 100 K, and relaxed it. r²SCAN in our DFT code at 500 eV (PAW, Γ point, dipole correction) then relaxed it for up to 12 steps, towards 0.12 eV/Å. Atoms tagged 0 stayed where the potentials put them, and those tagged 2 moved as one body. The undoped stacks' and crystalline oxides' values were calculated beforehand in our DFT code, with the same PAW files. A threshold shift is the vacuum step of a blank, which is the same stack with a layer of HfO₂, less this stack's. The learned potential is poor for open 4f shells, so it melted Y in place of Dy, and only the DFT relaxation tells the two apart. There Dy is trivalent, with its 4f electrons held in the core, so their levels are left out of the gap.", "check_against_measurements": "This method missed its check: for six elements, differences between mean shifts were 0.32 V off, where 0.25 was allowed and predicting no change gives 0.44. That supports a large change's direction, and not its size. The other quantities are unchecked. Measured with Dy alone, in other stacks: about −0.25 V from a 1 nm cap, of which an unknown share reached the interface (Van Elshocht et al., Journal of Vacuum Science and Technology B 27, 209, 2009). No measured shift was compared for Ge.", "limits": "There is no silicon channel, gate metal or fixed charge, and the layer was put at the interface by hand. The potentials have no explicit long-range electrostatics. PET-MAD's energies favour large dipoles more than r²SCAN's do, so it probably exaggerates differences between layers. The slab's free faces can set its gap. The melt's height is fixed by an assumed volume for each oxide, which the added thickness mostly repeats.", "note": "This is one small glass. Its step scatters from glass to glass by 0.6 to 1.2 V, depending on the layer, so only the mean of many is a prediction. A state's shares are as our DFT code divides it among the atoms, and another division would give other shares.", "caution": "Some of these results are doubtful; see the notes after them.", "zero_of_the_shifts": "The blank only adds HfO₂ to HfO₂, which should shift nothing, yet its vacuum step lies 0.26 ± 0.05 V from that of the stack with no layer, for an unknown cause. So the zero of these shifts is unsure by about that much, and those from the blank were mostly more negative than the measured ones. This layer's mean shift is negative from the blank and positive from the stack with no layer, so the calculation doesn't show which way it moves a threshold.", "threshold_shift_of_all_cells_V": {"mean": -0.188, "standard_error": 0.068, "cells": 127, "mean_from_the_stack_with_no_layer": 0.074}, "r2SCAN": {"vacuum_step_hafnia_less_silica_eV": -1.425, "slab_gap_eV": 3.784, "highest_filled_state_shares": {"Si": 0.0, "O": 0.96, "Hf": 0.02, "Dy": 0.02, "Ge": 0.0}, "lowest_empty_state_shares": {"Si": 0.0, "O": 0.4, "Hf": 0.6, "Dy": 0.0, "Ge": 0.0}, "threshold_shift_V": -0.119, "largest_force_left_eV_per_angstrom": 0.066, "dopants": {"Dy": {"effective_coordination_number": 5.27, "oxygen_bond_angstrom": 2.297, "share_of_its_oxygens_on_Si": 0.35, "share_of_its_oxygens_on_Hf": 0.59}, "Ge": {"effective_coordination_number": 3.96, "oxygen_bond_angstrom": 1.759, "share_of_its_oxygens_on_Si": 0.2, "share_of_its_oxygens_on_Hf": 0.6}}, "Si_O_Si_bridges": 44, "oxygens_on_one_Si": 9, "O_O_bonds": 0}, "structure_from_the_learned_potentials": {"cell_angstrom": [10.5, 10.5, 29.0], "elements": "Si O Si Si Si O O O O Si O O Si O O O O O Si O O Si O O Si Si O Si O Si O O O O Si O O Si O Si O O O Si Si O Si Si Si O Si O O O Si O O O O O O O O Si O O O O O Si O O Hf O Hf O O O O O O Hf O O O Hf Hf O Hf O O Hf Hf Hf O O Hf O Hf O O Hf Hf Hf O Hf O O O Hf O O Hf Hf Hf O O O O O O Hf O O Hf O O O O O O O O O O Hf O O Hf Hf O O O O Dy Ge O O Dy Ge O Ge O O O O Dy O Dy O Ge O O O O O", "tags": "0000100111000100000111001101100111011011100001101100001110011011110010002212121222122121222221112111211221222211221221211221112222211111121111111111111111111111111111", "positions_angstrom": [[8.664, 9.329, 6.205], [10.185, 8.838, 6.144], [7.684, 6.596, 6.058], [7.259, 2.282, 8.484], [7.235, 0.583, 13.068], [2.057, 10.131, 6.126], [5.978, 1.662, 7.69], [4.92, 5.389, 10.395], [5.474, 0.907, 17.797], [2.776, 2.38, 9.087], [9.453, 3.037, 5.211], [3.985, 9.291, 7.601], [4.941, 5.082, 6.231], [9.894, 10.142, 9.822], [10.035, 4.465, 7.46], [1.264, 8.725, 8.19], [8.048, 9.364, 7.725], [1.68, 3.224, 8.257], [7.469, 8.053, 8.525], [6.158, 10.122, 12.342], [3.592, 7.44, 9.689], [2.046, 10.058, 12.201], [6.226, 5.941, 5.715], [8.746, 0.332, 5.595], [5.211, 4.379, 9.172], [3.906, 6.521, 11.082], [8.416, 2.32, 7.369], [9.085, 0.864, 10.587], [4.167, 3.157, 9.26], [5.539, 1.998, 6.145], [4.389, 0.881, 5.874], [9.958, 6.224, 11.997], [0.242, 7.662, 10.181], [7.829, 1.362, 9.69], [3.386, 0.126, 6.916], [2.207, 2.238, 10.6], [0.467, 5.022, 9.874], [2.026, 5.938, 6.079], [8.528, 0.488, 12.067], [4.918, 9.458, 11.62], [6.712, 3.708, 9.099], [6.88, 1.986, 5.222], [7.811, 8.13, 5.457], [4.512, 8.522, 8.903], [0.859, 4.606, 8.374], [10.121, 2.087, 10.822], [0.988, 2.262, 11.691], [1.22, 8.806, 6.568], [0.933, 8.096, 14.425], [7.448, 5.452, 12.104], [9.922, 4.499, 5.831], [8.8, 5.603, 5.436], [1.813, 5.718, 7.68], [5.887, 7.891, 8.384], [0.674, 6.282, 10.862], [0.836, 3.56, 12.665], [4.167, 5.786, 12.65], [4.932, 5.23, 7.835], [3.539, 5.602, 5.613], [1.805, 9.695, 10.632], [1.269, 0.918, 12.588], [0.9, 5.006, 5.315], [4.896, 9.67, 10.022], [0.663, 9.12, 9.65], [7.928, 7.796, 10.104], [7.516, 0.111, 14.58], [4.967, 3.49, 5.92], [1.839, 7.519, 5.826], [1.57, 8.855, 13.161], [8.409, 1.913, 5.798], [7.998, 6.759, 7.673], [3.024, 1.074, 8.159], [6.292, 5.24, 22.263], [7.404, 3.49, 21.972], [5.054, 0.113, 19.671], [10.126, 10.488, 21.775], [2.922, 2.698, 17.266], [7.735, 1.741, 23.786], [3.472, 5.386, 15.736], [4.926, 1.738, 23.738], [10.124, 3.483, 21.771], [3.628, 10.488, 23.361], [3.557, 9.449, 19.183], [2.156, 10.487, 21.97], [7.406, 10.493, 21.973], [6.007, 6.348, 13.24], [1.041, 1.738, 22.252], [6.169, 5.304, 20.174], [1.042, 8.738, 22.254], [2.484, 8.739, 23.784], [2.483, 1.74, 23.778], [8.88, 3.488, 23.36], [1.042, 5.236, 22.253], [2.217, 3.128, 19.107], [3.776, 2.958, 13.439], [8.689, 3.223, 15.652], [6.293, 8.742, 22.261], [4.943, 7.791, 11.826], [2.93, 6.675, 19.891], [8.134, 9.921, 17.04], [4.876, 10.491, 21.778], [1.684, 6.14, 16.328], [2.212, 9.154, 17.735], [8.88, 10.49, 23.361], [7.737, 5.239, 23.789], [9.533, 2.618, 19.699], [10.178, 1.739, 23.731], [4.927, 5.239, 23.737], [2.155, 6.988, 21.971], [6.29, 1.741, 22.262], [5.972, 7.122, 15.041], [0.176, 6.383, 17.659], [3.629, 6.987, 23.363], [3.626, 3.488, 23.362], [9.294, 4.605, 17.174], [10.123, 6.987, 21.771], [4.926, 8.738, 23.734], [1.35, 8.127, 19.913], [2.483, 5.238, 23.783], [0.948, 1.911, 20.139], [0.506, 4.563, 15.794], [8.882, 6.988, 23.362], [7.736, 8.744, 23.788], [8.537, 5.91, 15.736], [6.997, 7.013, 19.387], [3.531, 4.715, 19.498], [4.875, 6.988, 21.778], [10.178, 5.236, 23.728], [4.875, 3.488, 21.779], [2.155, 3.49, 21.966], [10.178, 8.733, 23.73], [8.815, 8.333, 19.27], [6.286, 1.82, 20.186], [2.811, 7.063, 17.959], [0.38, 9.799, 17.914], [10.255, 6.857, 19.53], [1.242, 5.482, 20.15], [7.404, 6.992, 21.978], [5.333, 3.517, 19.517], [5.388, 5.54, 16.335], [2.211, 6.189, 11.41], [6.168, 8.816, 20.089], [6.052, 6.855, 17.739], [0.241, 3.6, 18.42], [9.492, 4.658, 14.168], [8.317, 6.925, 11.61], [5.928, 4.553, 14.485], [7.629, 7.794, 12.989], [7.454, 1.617, 16.596], [9.218, 9.845, 18.408], [8.614, 5.734, 19.096], [5.36, 2.893, 14.035], [8.218, 3.157, 18.249], [8.929, 0.814, 19.268], [1.791, 8.186, 15.851], [3.645, 10.128, 12.35], [7.939, 8.41, 15.241], [6.664, 2.141, 13.124], [2.549, 4.69, 13.54], [3.8, 1.984, 19.653], [4.073, 1.455, 16.818], [1.163, 6.456, 14.261], [3.104, 0.032, 16.6], [9.933, 8.486, 14.677], [5.304, 1.959, 15.562], [5.616, 3.999, 17.588]]}, "structure_after_r2SCAN": {"cell_angstrom": [10.5, 10.5, 29.0], "elements": "Si O Si Si Si O O O O Si O O Si O O O O O Si O O Si O O Si Si O Si O Si O O O O Si O O Si O Si O O O Si Si O Si Si Si O Si O O O Si O O O O O O O O Si O O O O O Si O O Hf O Hf O O O O O O Hf O O O Hf Hf O Hf O O Hf Hf Hf O O Hf O Hf O O Hf Hf Hf O Hf O O O Hf O O Hf Hf Hf O O O O O O Hf O O Hf O O O O O O O O O O Hf O O Hf Hf O O O O Dy Ge O O Dy Ge O Ge O O O O Dy O Dy O Ge O O O O O", "tags": "0000100111000100000111001101100111011011100001101100001110011011110010002212121222122121222221112111211221222211221221211221112222211111121111111111111111111111111111", "positions_angstrom": [[8.664, 9.329, 6.205], [10.185, 8.838, 6.144], [7.684, 6.596, 6.058], [7.259, 2.282, 8.484], [7.419, 0.418, 12.932], [2.057, 10.131, 6.126], [5.978, 1.662, 7.69], [4.987, 5.417, 10.378], [5.834, 0.65, 17.413], [2.796, 2.386, 9.065], [9.453, 3.037, 5.211], [3.985, 9.291, 7.601], [4.941, 5.082, 6.231], [9.937, 10.142, 9.646], [10.035, 4.465, 7.46], [1.264, 8.725, 8.19], [8.048, 9.364, 7.725], [1.68, 3.224, 8.257], [7.469, 8.053, 8.525], [6.226, 10.033, 12.313], [3.594, 7.442, 9.682], [2.111, 10.058, 12.119], [6.226, 5.941, 5.715], [8.746, 0.332, 5.595], [5.233, 4.385, 9.166], [3.921, 6.504, 11.065], [8.416, 2.32, 7.369], [9.119, 0.793, 10.466], [4.172, 3.178, 9.267], [5.539, 1.998, 6.145], [4.389, 0.881, 5.874], [10.02, 6.203, 11.969], [0.315, 7.704, 10.246], [7.819, 1.332, 9.669], [3.386, 0.126, 6.916], [2.232, 2.187, 10.564], [0.425, 5.044, 9.848], [2.026, 5.938, 6.079], [8.667, 0.225, 11.907], [4.953, 9.438, 11.599], [6.728, 3.707, 9.093], [6.88, 1.986, 5.222], [7.811, 8.13, 5.457], [4.512, 8.522, 8.903], [0.859, 4.606, 8.374], [10.123, 2.031, 10.747], [0.99, 2.185, 11.606], [1.22, 8.806, 6.568], [1.111, 7.956, 14.23], [7.532, 5.398, 11.896], [9.922, 4.499, 5.831], [8.8, 5.603, 5.436], [1.813, 5.718, 7.68], [5.887, 7.891, 8.384], [0.73, 6.279, 10.839], [0.865, 3.503, 12.531], [4.186, 5.759, 12.622], [4.932, 5.23, 7.835], [3.539, 5.602, 5.613], [1.863, 9.78, 10.54], [1.285, 0.88, 12.55], [0.9, 5.006, 5.315], [4.918, 9.671, 10.006], [0.707, 9.135, 9.628], [7.995, 7.831, 10.07], [7.749, -0.042, 14.432], [4.967, 3.49, 5.92], [1.839, 7.519, 5.826], [1.651, 8.774, 12.96], [8.409, 1.913, 5.798], [7.998, 6.759, 7.673], [3.024, 1.074, 8.159], [6.813, 4.957, 21.87], [7.924, 3.207, 21.58], [5.531, -0.19, 19.283], [10.646, 10.204, 21.382], [3.276, 2.453, 16.91], [8.255, 1.458, 23.394], [3.743, 5.073, 15.49], [5.446, 1.454, 23.346], [10.645, 3.2, 21.378], [4.148, 10.204, 22.969], [4.028, 9.15, 18.841], [2.676, 10.203, 21.577], [7.926, 10.209, 21.58], [6.084, 6.249, 13.071], [1.561, 1.454, 21.859], [6.68, 4.982, 19.808], [1.563, 8.454, 21.862], [3.004, 8.455, 23.392], [3.004, 1.457, 23.385], [9.401, 3.204, 22.967], [1.563, 4.953, 21.86], [2.666, 2.939, 18.761], [4.059, 2.832, 13.061], [8.978, 3.072, 15.322], [6.814, 8.458, 21.868], [4.948, 7.778, 11.8], [3.428, 6.424, 19.487], [8.455, 9.774, 16.84], [5.397, 10.207, 21.386], [2.002, 5.968, 15.994], [2.588, 8.926, 17.448], [9.4, 10.206, 22.969], [8.257, 4.955, 23.396], [10.017, 2.379, 19.354], [10.698, 1.455, 23.338], [5.447, 4.956, 23.345], [2.675, 6.704, 21.578], [6.81, 1.457, 21.869], [6.156, 6.913, 14.899], [0.566, 6.104, 17.337], [4.149, 6.703, 22.97], [4.146, 3.204, 22.969], [9.686, 4.35, 16.843], [10.644, 6.703, 21.378], [5.447, 8.454, 23.342], [1.811, 7.879, 19.547], [3.004, 4.954, 23.391], [1.442, 1.667, 19.758], [0.849, 4.367, 15.383], [9.403, 6.705, 22.97], [8.257, 8.461, 23.396], [8.827, 5.747, 15.559], [7.466, 6.72, 19.071], [4.065, 4.508, 19.076], [5.396, 6.705, 21.385], [10.699, 4.952, 23.335], [5.396, 3.204, 21.387], [2.676, 3.206, 21.574], [10.699, 8.45, 23.338], [9.271, 8.065, 18.917], [6.762, 1.513, 19.794], [3.217, 6.837, 17.579], [0.764, 9.596, 17.611], [10.708, 6.603, 19.198], [1.751, 5.2, 19.752], [7.925, 6.708, 21.586], [5.82, 3.211, 19.143], [5.66, 5.275, 16.105], [2.267, 6.095, 11.307], [6.668, 8.554, 19.713], [6.395, 6.554, 17.509], [0.688, 3.357, 18.046], [9.666, 4.566, 13.87], [8.397, 6.891, 11.517], [6.174, 4.391, 14.213], [7.708, 7.723, 12.898], [7.75, 1.455, 16.273], [9.614, 9.641, 18.135], [9.086, 5.454, 18.812], [5.613, 2.746, 13.726], [8.655, 2.885, 17.935], [9.402, 0.564, 19.081], [2.062, 8.026, 15.587], [3.702, 10.16, 12.316], [8.123, 8.231, 15.118], [6.972, 2.011, 12.891], [2.689, 4.412, 13.425], [4.256, 1.77, 19.271], [4.41, 1.201, 16.468], [1.384, 6.344, 13.996], [3.47, -0.235, 16.27], [10.116, 8.303, 14.554], [5.565, 1.737, 15.189], [6.091, 3.644, 17.189]]}, "notes_on_the_results": {"known_limit": "Where our DFT code holds a lanthanide's 4f shell in the core, it uses pslibrary's PAW files with an added f projector. That projector was set by agreement with VASP, so a repeat in VASP isn't wholly independent. "}, "run_times": ["melt and quench of 2 cells with the learned potential PET-MAD, 64 runs (166 atoms): 1,964 to 5,375 s each on 4 vCPUs (AMD EPYC, Intel Xeon).", "r²SCAN relaxation in our DFT code, 128 runs (166 atoms): 105 to 1,311 s each on 16 vCPUs (AMD EPYC, Intel Xeon).", "HSE06 single point in our DFT code, 4 runs (166 atoms): 472 to 553 s each on 16 vCPUs (AMD EPYC)."]}